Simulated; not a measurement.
{"series": "Selective deposition: each inhibitor on β-Si₃N₄(0001) with 6.0 OH and 6.0 NH per nm²", "what_changes": "the inhibitor", "about": "These values are gathered from the members' own records, and the series may have further members that aren't given here. A pair of members is compared in the methods that have both. The methods disagree on it if two put it in opposite orders, each by more than any stated margin, and it's otherwise too close to tell if one is within that margin. Signs are counted likewise. A percentage is null where the mean size is within the margin. Agreement between methods doesn't show that they're right.", "quantities": [{"quantity": "the whole molecule's adsorption energy, in eV", "methods_and_checks": ["Plane-wave PAW DFT on slabs in the DFT code. Learned potentials proposed the structures, r²SCAN+rVV10 converged them, and any other method is a single point on those. Energies have no zero-point terms. The fastest of the searched reactions is taken for each member, by transition-state theory at 250 °C and 10 Pa, so its sort can change along the series. No rate can exceed the gas's collisions with a site. A star marks what is bound to the surface, and an amorphous face is one small patch, whose sites may not be typical. A product can fall back until its by-product leaves, or until a further step uses it up, which is assumed to take a second. An H atom that splits off an arriving molecule on a metal is assumed not to return. This method's transition states missed our check against measurements: r²SCAN+rVV10 put 18 of 19, mostly of small molecules on silicon and metals, lower against the gas than experiments do, and was off by 0.38 eV on average (76% of their mean size, or 3.7 decades in a rate at 250 °C), and rev-vdW-DF2 by 0.30 eV (59%). A second check judged r²SCAN+rVV10's mean errors by pass marks that we fixed beforehand. Its measurements are mostly of small molecules, and its desorptions mostly of weakly bound ones, near 200 K. The 55 free-energy barriers to desorption from metals were 22% off, mostly too high, which passes, but is no better than guessing one value for all (rev-vdW-DF2 was 30% off, mostly too low, and misses). Without Au and Ag r²SCAN+rVV10's error is 32%, which would miss. The 31 on bare oxides and graphite were 18% off, which passes (rev-vdW-DF2 was 29% off, and misses). The 20 prefactors of desorption were 1.5 decades off, mostly too high, which only just passes, but is no better than guessing one value for all. The 16 free-energy barriers to a first reaction on metals were 26% off, mostly too low, which misses (rev-vdW-DF2 was 26% off, mostly too low, and misses). The 14 free-energy barriers to a layer's decomposition on metals were 51% off, mostly too high, which misses, and is no better than guessing one value for all (rev-vdW-DF2 was 50% off, and misses). The worst was four times too high, in a perfect layer that left its fragments no free site, and 3 more layers gave no value. The 10 chances that a precursor reacts at a collision were 4.2 decades off, too high in 8, which misses, and is no better than guessing one value for all (rev-vdW-DF2 was 4.0 decades off, too high in 8, and misses). About half of those references are our estimates from the dose that saturates a face, whereas the calculation is for its best site. The 12 chances that H₂ or CH₄ reacts at a collision with a metal were 1.6 decades off, too high in 12, which passes (rev-vdW-DF2 was 1.0 decades off, too high in 10, and passes). The 43 full layers' densities were 27% off, which misses. On metals the outcome was right for 42 of 43 molecules that react on heating, and 18 of 27 that leave whole, which misses. Another 5 of its slowest cases hadn't ended. No rate was checked for a precursor of Mo, Ru or Hf, on a native oxide, or for any precursor on a layer. These are calculated steps on ideal slabs, and no forecast of whether or where a film grows, even where the methods agree. A rule that we built on such steps called 22 of 50 published cases of selective deposition rightly (44%), where always saying “no selectivity” gets 25."], "members": [{"member": "AcOH [acetic acid]", "r²SCAN+rVV10": -0.83, "rev-vdW-DF2": -0.73, "optB88-vdW": -0.83, "HSE06-D3(BJ)": -0.78, "ωB97M-V": -0.81}, {"member": "BuSH [butanethiol]", "r²SCAN+rVV10": -0.62, "rev-vdW-DF2": -0.54, "optB88-vdW": -0.71, "HSE06-D3(BJ)": -0.64, "ωB97M-V": -0.65}, {"member": "EtOH [ethanol]", "r²SCAN+rVV10": -0.79, "rev-vdW-DF2": -0.73, "optB88-vdW": -0.83, "HSE06-D3(BJ)": -0.74, "ωB97M-V": -0.76}, {"member": "Hacac [acetylacetone (enol)]", "r²SCAN+rVV10": -0.8, "rev-vdW-DF2": -0.7, "optB88-vdW": -0.9, "HSE06-D3(BJ)": -0.78, "ωB97M-V": -0.85}, {"member": "SiMe₂(NMe₂)₂ [bis(dimethylamino)dimethylsilane]", "r²SCAN+rVV10": -0.99, "rev-vdW-DF2": -0.92, "optB88-vdW": -1.14, "HSE06-D3(BJ)": -1.01, "ωB97M-V": -0.95}, {"member": "SiMe₃(NMe₂) [(dimethylamino)trimethylsilane]", "r²SCAN+rVV10": -0.94, "rev-vdW-DF2": -0.92, "optB88-vdW": -1.1, "HSE06-D3(BJ)": -0.99, "ωB97M-V": -0.89}, {"member": "aniline", "r²SCAN+rVV10": -0.78, "rev-vdW-DF2": -0.7, "optB88-vdW": -0.86, "HSE06-D3(BJ)": -0.83, "ωB97M-V": -0.8}, {"member": "butanal", "r²SCAN+rVV10": -0.78, "rev-vdW-DF2": -0.69, "optB88-vdW": -0.84, "HSE06-D3(BJ)": -0.75, "ωB97M-V": -0.79}, {"member": "hexyne [3-hexyne]", "r²SCAN+rVV10": -0.65, "rev-vdW-DF2": -0.57, "optB88-vdW": -0.75, "HSE06-D3(BJ)": -0.67, "ωB97M-V": -0.69}, {"member": "pyridine", "r²SCAN+rVV10": -0.8, "rev-vdW-DF2": -0.77, "optB88-vdW": -0.89, "HSE06-D3(BJ)": -0.83, "ωB97M-V": -0.76}]}, {"quantity": "the energy of the fastest reaction's top, from the reactants, in eV", "methods_and_checks": ["Plane-wave PAW DFT on slabs in the DFT code. Learned potentials proposed the structures, r²SCAN+rVV10 converged them, and any other method is a single point on those. Energies have no zero-point terms. The fastest of the searched reactions is taken for each member, by transition-state theory at 250 °C and 10 Pa, so its sort can change along the series. No rate can exceed the gas's collisions with a site. A star marks what is bound to the surface, and an amorphous face is one small patch, whose sites may not be typical. A product can fall back until its by-product leaves, or until a further step uses it up, which is assumed to take a second. An H atom that splits off an arriving molecule on a metal is assumed not to return. This method's transition states missed our check against measurements: r²SCAN+rVV10 put 18 of 19, mostly of small molecules on silicon and metals, lower against the gas than experiments do, and was off by 0.38 eV on average (76% of their mean size, or 3.7 decades in a rate at 250 °C), and rev-vdW-DF2 by 0.30 eV (59%). A second check judged r²SCAN+rVV10's mean errors by pass marks that we fixed beforehand. Its measurements are mostly of small molecules, and its desorptions mostly of weakly bound ones, near 200 K. The 55 free-energy barriers to desorption from metals were 22% off, mostly too high, which passes, but is no better than guessing one value for all (rev-vdW-DF2 was 30% off, mostly too low, and misses). Without Au and Ag r²SCAN+rVV10's error is 32%, which would miss. The 31 on bare oxides and graphite were 18% off, which passes (rev-vdW-DF2 was 29% off, and misses). The 20 prefactors of desorption were 1.5 decades off, mostly too high, which only just passes, but is no better than guessing one value for all. The 16 free-energy barriers to a first reaction on metals were 26% off, mostly too low, which misses (rev-vdW-DF2 was 26% off, mostly too low, and misses). The 14 free-energy barriers to a layer's decomposition on metals were 51% off, mostly too high, which misses, and is no better than guessing one value for all (rev-vdW-DF2 was 50% off, and misses). The worst was four times too high, in a perfect layer that left its fragments no free site, and 3 more layers gave no value. The 10 chances that a precursor reacts at a collision were 4.2 decades off, too high in 8, which misses, and is no better than guessing one value for all (rev-vdW-DF2 was 4.0 decades off, too high in 8, and misses). About half of those references are our estimates from the dose that saturates a face, whereas the calculation is for its best site. The 12 chances that H₂ or CH₄ reacts at a collision with a metal were 1.6 decades off, too high in 12, which passes (rev-vdW-DF2 was 1.0 decades off, too high in 10, and passes). The 43 full layers' densities were 27% off, which misses. On metals the outcome was right for 42 of 43 molecules that react on heating, and 18 of 27 that leave whole, which misses. Another 5 of its slowest cases hadn't ended. No rate was checked for a precursor of Mo, Ru or Hf, on a native oxide, or for any precursor on a layer. These are calculated steps on ideal slabs, and no forecast of whether or where a film grows, even where the methods agree. A rule that we built on such steps called 22 of 50 published cases of selective deposition rightly (44%), where always saying “no selectivity” gets 25."], "members": [{"member": "AcOH [acetic acid]", "note": "OH* + AcOH → OAc* + H₂O.", "r²SCAN+rVV10": 0.99, "rev-vdW-DF2": 0.98, "optB88-vdW": 0.94, "HSE06-D3(BJ)": 1.07, "ωB97M-V": 1.16}, {"member": "BuSH [butanethiol]", "note": "OH* + BuSH → SBu* + H₂O.", "r²SCAN+rVV10": 1.81, "rev-vdW-DF2": 1.77, "optB88-vdW": 1.7, "HSE06-D3(BJ)": 1.77, "ωB97M-V": 1.98}, {"member": "EtOH [ethanol]", "note": "OH* + EtOH → OEt* + H₂O.", "r²SCAN+rVV10": 1.41, "rev-vdW-DF2": 1.37, "optB88-vdW": 1.34, "HSE06-D3(BJ)": 1.5, "ωB97M-V": 1.53}, {"member": "Hacac [acetylacetone (enol)]", "note": "OH* + Hacac → acac* + H₂O.", "r²SCAN+rVV10": 1.31, "rev-vdW-DF2": 1.37, "optB88-vdW": 1.22, "HSE06-D3(BJ)": 1.38, "ωB97M-V": 1.4}, {"member": "SiMe₂(NMe₂)₂ [bis(dimethylamino)dimethylsilane]", "note": "O–H* + SiMe₂(NMe₂)₂ → O–SiMe₂(NMe₂)* + HNMe₂. Another proposed path, which might be lower, came to nothing in DFT.", "r²SCAN+rVV10": -0.22, "rev-vdW-DF2": -0.11, "optB88-vdW": -0.36, "HSE06-D3(BJ)": -0.22, "ωB97M-V": -0.29}, {"member": "SiMe₃(NMe₂) [(dimethylamino)trimethylsilane]", "note": "O–H* + SiMe₃(NMe₂) → O–SiMe₃* + HNMe₂. A stretch of its way has no located saddle, and a higher one may lie there. One of its bonds parts where no saddle was located, so its saddle is that of another stage.", "r²SCAN+rVV10": -0.37, "rev-vdW-DF2": -0.23, "optB88-vdW": -0.47, "HSE06-D3(BJ)": -0.36, "ωB97M-V": -0.43}, {"member": "aniline", "note": "OH* + aniline → NHPh* + H₂O.", "r²SCAN+rVV10": 1.82, "rev-vdW-DF2": 1.78, "optB88-vdW": 1.65, "HSE06-D3(BJ)": 1.81, "ωB97M-V": 1.82}, {"member": "butanal", "note": "O–H* + butanal → O–(butanal·H)*. Its top has no imaginary vibration among the atoms that were moved, so it's very flat, or needs more of the face to move.", "r²SCAN+rVV10": -0.05, "rev-vdW-DF2": 0.02, "optB88-vdW": -0.08, "HSE06-D3(BJ)": 0.03, "ωB97M-V": 0.08}, {"member": "hexyne [3-hexyne]", "note": "O–H* + hexyne → O–(hexyne·H)*.", "r²SCAN+rVV10": 1.19, "rev-vdW-DF2": 1.12, "optB88-vdW": 0.98, "HSE06-D3(BJ)": 1.32, "ωB97M-V": 1.41}]}, {"quantity": "the fastest reaction's barrier from the bound molecule, in eV", "methods_and_checks": ["Plane-wave PAW DFT on slabs in the DFT code. Learned potentials proposed the structures, r²SCAN+rVV10 converged them, and any other method is a single point on those. Energies have no zero-point terms. The fastest of the searched reactions is taken for each member, by transition-state theory at 250 °C and 10 Pa, so its sort can change along the series. No rate can exceed the gas's collisions with a site. A star marks what is bound to the surface, and an amorphous face is one small patch, whose sites may not be typical. A product can fall back until its by-product leaves, or until a further step uses it up, which is assumed to take a second. An H atom that splits off an arriving molecule on a metal is assumed not to return. This method's transition states missed our check against measurements: r²SCAN+rVV10 put 18 of 19, mostly of small molecules on silicon and metals, lower against the gas than experiments do, and was off by 0.38 eV on average (76% of their mean size, or 3.7 decades in a rate at 250 °C), and rev-vdW-DF2 by 0.30 eV (59%). A second check judged r²SCAN+rVV10's mean errors by pass marks that we fixed beforehand. Its measurements are mostly of small molecules, and its desorptions mostly of weakly bound ones, near 200 K. The 55 free-energy barriers to desorption from metals were 22% off, mostly too high, which passes, but is no better than guessing one value for all (rev-vdW-DF2 was 30% off, mostly too low, and misses). Without Au and Ag r²SCAN+rVV10's error is 32%, which would miss. The 31 on bare oxides and graphite were 18% off, which passes (rev-vdW-DF2 was 29% off, and misses). The 20 prefactors of desorption were 1.5 decades off, mostly too high, which only just passes, but is no better than guessing one value for all. The 16 free-energy barriers to a first reaction on metals were 26% off, mostly too low, which misses (rev-vdW-DF2 was 26% off, mostly too low, and misses). The 14 free-energy barriers to a layer's decomposition on metals were 51% off, mostly too high, which misses, and is no better than guessing one value for all (rev-vdW-DF2 was 50% off, and misses). The worst was four times too high, in a perfect layer that left its fragments no free site, and 3 more layers gave no value. The 10 chances that a precursor reacts at a collision were 4.2 decades off, too high in 8, which misses, and is no better than guessing one value for all (rev-vdW-DF2 was 4.0 decades off, too high in 8, and misses). About half of those references are our estimates from the dose that saturates a face, whereas the calculation is for its best site. The 12 chances that H₂ or CH₄ reacts at a collision with a metal were 1.6 decades off, too high in 12, which passes (rev-vdW-DF2 was 1.0 decades off, too high in 10, and passes). The 43 full layers' densities were 27% off, which misses. On metals the outcome was right for 42 of 43 molecules that react on heating, and 18 of 27 that leave whole, which misses. Another 5 of its slowest cases hadn't ended. No rate was checked for a precursor of Mo, Ru or Hf, on a native oxide, or for any precursor on a layer. These are calculated steps on ideal slabs, and no forecast of whether or where a film grows, even where the methods agree. A rule that we built on such steps called 22 of 50 published cases of selective deposition rightly (44%), where always saying “no selectivity” gets 25."], "members": [{"member": "AcOH [acetic acid]", "note": "OH* + AcOH → OAc* + H₂O.", "r²SCAN+rVV10": 1.82, "rev-vdW-DF2": 1.71, "optB88-vdW": 1.77, "HSE06-D3(BJ)": 1.85, "ωB97M-V": 1.97}, {"member": "BuSH [butanethiol]", "note": "OH* + BuSH → SBu* + H₂O.", "r²SCAN+rVV10": 2.43, "rev-vdW-DF2": 2.31, "optB88-vdW": 2.41, "HSE06-D3(BJ)": 2.42, "ωB97M-V": 2.63}, {"member": "EtOH [ethanol]", "note": "OH* + EtOH → OEt* + H₂O.", "r²SCAN+rVV10": 2.2, "rev-vdW-DF2": 2.1, "optB88-vdW": 2.17, "HSE06-D3(BJ)": 2.24, "ωB97M-V": 2.29}, {"member": "Hacac [acetylacetone (enol)]", "note": "OH* + Hacac → acac* + H₂O.", "r²SCAN+rVV10": 2.11, "rev-vdW-DF2": 2.07, "optB88-vdW": 2.11, "HSE06-D3(BJ)": 2.16, "ωB97M-V": 2.25}, {"member": "SiMe₂(NMe₂)₂ [bis(dimethylamino)dimethylsilane]", "note": "O–H* + SiMe₂(NMe₂)₂ → O–SiMe₂(NMe₂)* + HNMe₂. Another proposed path, which might be lower, came to nothing in DFT.", "r²SCAN+rVV10": 0.76, "rev-vdW-DF2": 0.81, "optB88-vdW": 0.78, "HSE06-D3(BJ)": 0.79, "ωB97M-V": 0.66}, {"member": "SiMe₃(NMe₂) [(dimethylamino)trimethylsilane]", "note": "O–H* + SiMe₃(NMe₂) → O–SiMe₃* + HNMe₂. A stretch of its way has no located saddle, and a higher one may lie there. One of its bonds parts where no saddle was located, so its saddle is that of another stage.", "r²SCAN+rVV10": 0.57, "rev-vdW-DF2": 0.68, "optB88-vdW": 0.63, "HSE06-D3(BJ)": 0.62, "ωB97M-V": 0.46}, {"member": "aniline", "note": "OH* + aniline → NHPh* + H₂O.", "r²SCAN+rVV10": 2.6, "rev-vdW-DF2": 2.48, "optB88-vdW": 2.51, "HSE06-D3(BJ)": 2.64, "ωB97M-V": 2.62}, {"member": "butanal", "note": "O–H* + butanal → O–(butanal·H)*. Its top has no imaginary vibration among the atoms that were moved, so it's very flat, or needs more of the face to move.", "r²SCAN+rVV10": 0.73, "rev-vdW-DF2": 0.71, "optB88-vdW": 0.77, "HSE06-D3(BJ)": 0.77, "ωB97M-V": 0.88}, {"member": "hexyne [3-hexyne]", "note": "O–H* + hexyne → O–(hexyne·H)*.", "r²SCAN+rVV10": 1.84, "rev-vdW-DF2": 1.69, "optB88-vdW": 1.73, "HSE06-D3(BJ)": 1.99, "ωB97M-V": 2.1}]}, {"quantity": "the fastest reaction's effective free-energy barrier G at 250 °C and 10 Pa, in eV, such that its rate for a site is (kT/h) exp(−G/kT)"}]}